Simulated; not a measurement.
{"formula": "Li3Mg2ReO6", "space_group": "C2/m", "property": "altermagnetism and spin splitting", "method": {"name": "r²SCAN", "program": "dft", "known_error": "Its classing of a given order agreed with a second analysis for all 137 antiferromagnets in our tests, so it is as sure as the calculated order and structure."}, "notes": ["These values belong to the calculated collinear order, which may well not be the real one, and another order would have others.", "In the calculated order, spins are parallel out to 5.11 Å, and opposed in all of the Re–Re pairs at 5.15 Å and in half at 5.16 Å. The real crystal's pattern can be another.", "The values leave out spin–orbit coupling.", "The remaining notes are on the crystal's structure and ground state.", "The magnetic orders were compared without spin–orbit coupling, which is strong on Re, and can change which is lowest.", "r²SCAN can choose the wrong magnetic order, or give one to a crystal that really has none."], "caution": "The crystal's structure or ground state is in some doubt; see the notes after the results.", "values": {"is_altermagnet": false, "largest_spin_moment_within_a_sphere_μB": 0.91}, "structure": {"cell": {"a": 5.146, "b": 8.949, "c": 5.109, "beta": 109.6}, "sites": [["Li", "2a", 0, 0, 0], ["Li", "4g", 0, 0.3293, 0], ["Mg", "4h", 0, 0.1679, 0.5], ["Re", "2d", 0, 0.5, 0.5], ["O", "4i", 0.2589, 0, 0.7251], ["O", "8j", 0.2371, 0.3396, 0.7321]], "relaxed_in": "r²SCAN", "starting_structure": "a calculated one from the Open Quantum Materials Database"}, "ground_state": {"method": "r²SCAN", "program": "dft", "energy_above_hull_meV_per_atom": 47, "magnetic_order": "antiferromagnetic"}, "notes_on_the_results": {"notes": ["It isn't an altermagnet, since a translation takes one spin's atoms to the other's, which makes the two spins' bands the same at every k-point. None of the orders that were searched is one.", "The remaining notes are on the crystal's structure and ground state.", "In its magnetic order, a distortion strains the crystal by up to 0.7% and shifts atoms by up to 0.05 Å, which is averaged out in the structure that is given.", "Without a U, the gap in r²SCAN of a compound with moments on an open d shell can be several times too narrow."]}}